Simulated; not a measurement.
{"formula": "Ba6Fe25S27", "space_group": "P-4m2", "property": "vacancy", "of": {"defect": "S vacancy", "site": ["S", "2g", 0, 0.5, 0.735], "charge": 0}, "method": {"name": "r²SCAN supercell, relaxed in a fixed cell", "program": "dft", "known_error": "In 25 pure metals the vacancy's energy was 0.3 eV from the measured one on average and up to 1.1 eV off, and five vacancies other than O's in compounds with a gap were 0.2 to 1.1 eV too low; no alloy or metallic compound was checked, and of magnetic compounds only two oxides, whose O vacancies were 0.3 and 0.9 eV too high."}, "notes": ["It is in a ferrimagnetic supercell of 116 atoms that repeats every 14.6 Å.", "In the compound the chemical potential of S is at most its element's, and wherever it is lower, the vacancy costs less by as much.", "Only the neutral defect was calculated, though in a crystal with a gap a charged one may cost less.", "An element's sites are numbered in the order in which the structure lists them.", "The remaining notes are on the crystal's structure and ground state.", "r²SCAN's large moments can open a gap in a chalcogenide or pnictide of Fe, Co or Ni that is really a metal, as FeSe is, though a real gap may also be over twice as wide.", "r²SCAN can choose the wrong magnetic order, or give one to a crystal that really has none.", "r²SCAN puts the magnetic metals Cr, Fe and Co too low in energy beside many of their compounds, so this crystal's energy above the hull may be too high."], "caution": "The crystal's structure or ground state is in some doubt; see the notes after the results.", "structure": {"cell": {"a": 10.348, "c": 10.442}, "sites": [["Ba", "2e", 0, 0, 0.2006], ["Ba", "4j", 0.3038, 0, 0.4999], ["Fe", "1b", 0.5, 0.5, 0], ["Fe", "8l", 0.1279, 0.371, 0.1327], ["Fe", "8l", 0.1275, 0.3735, 0.8701], ["Fe", "8l", 0.3756, 0.3758, 0.6243], ["S", "1d", 0, 0, 0.5], ["S", "2f", 0.5, 0.5, 0.2294], ["S", "2g", 0, 0.5, 0.2655], ["S", "2g", 0, 0.5, 0.735], ["S", "4j", 0.2447, 0, 0.9993], ["S", "4k", 0.2322, 0.5, 0.5001], ["S", "4k", 0.2558, 0.5, 0.0017], ["S", "8l", 0.2283, 0.229, 0.7288]], "relaxed_in": "r²SCAN", "starting_structure": "a measured one from the Crystallography Open Database"}, "values": {"formation_energy_with_its_atom_put_in_its_element_eV": 2.98, "the_same_with_no_atom_moved_eV": 3.47, "element_as": "orthorhombic S₈ (space group Fddd)", "change_of_net_moment_muB": 0.0}, "ground_state": {"method": "r²SCAN", "program": "dft", "energy_above_hull_meV_per_atom": 34, "magnetic_order": "ferrimagnetic"}, "notes_on_the_results": {"notes": ["Of the sites that DFT relaxed, the cheapest is S4.", "Relaxing moves the nearest atoms: 4 Fe by between 0.42 Å inwards and 0.05 Å outwards. The only distance that shortens by 0.4 Å or more, to under 3.6 Å, is Fe–Fe, from 3.72 to 2.89 Å.", "The crystal's gap in r²SCAN is 0.18 eV, and the vacancy leaves no level deep in it, and no free electrons or holes. Its filled levels lie in the valence band or near it, so any electrons that it frees lie that low, which doesn't rule out a deep donor.", "A learned potential (PET-OMat) gave DFT its first guesses. It also pushed the atoms around this vacancy to look for other minima, and the lowest that it reached in that way led DFT to the form that counts. Such a search can miss a still lower one. Also relaxed: S3 from a pushed guess, 0.07 eV higher (its largest move is Fe's 0.46 Å and its shortest new contact is Fe–Fe at 2.89 Å); S6 from a pushed guess, 0.09 eV higher (its largest move is Fe's 0.44 Å and its shortest new contact is Fe–Fe at 2.81 Å); S4 from its first guess, 0.10 eV higher (its largest move is Fe's 0.18 Å); S3 from its first guess, 0.18 eV higher; S6 from its first guess, 0.22 eV higher; S5 from a pushed guess, 0.45 eV higher; S7 from a pushed guess, 0.46 eV higher; S5 from its first guess, 0.48 eV higher; S2 from a pushed guess, 0.73 eV higher; S2 from its first guess, 0.76 eV higher; S7 from its first guess, 0.84 eV higher; S8, 1.16 eV higher. A further site was relaxed only with that potential, which puts S1 higher, though it can misrank them.", "The remaining notes are on the crystal's structure and ground state.", "Its volume ends 5% larger than in the measured structure from which it began, which is beyond the usual error.", "The crystal's structure is within 0.1 Å of space group P4/mmm.", "The crystal's relaxation began in space group Pm-3m with 58 atoms in the primitive cell, and didn't keep that symmetry."]}, "run_times": {"this_property": ["The learned potential PET-OMat, relaxations of a supercell with a vacancy (115 atoms, 8 defect positions): 4.1 min on 16 vCPUs (Intel Xeon).", "r²SCAN relaxation in a fixed cell, 15 runs (2×2×2 k-mesh, spin-polarised): from 2.7 min (115 atoms, 7 steps) to 16 min (115 atoms, 16 steps) on 16 vCPUs (AMD EPYC), summing to 92 min.", "r²SCAN single point, 25 runs (spin-polarised): from 39 s (58 atoms, 16 k-points) to 9.4 min (115 atoms, 3×3×3 k-mesh) on 16 vCPUs (AMD EPYC), summing to 77 min.", "Together these used 46 vCPU-hours.", "Its runs, timed or not, include those on the perfect crystal, but not any shared ones behind its element's energy."]}}